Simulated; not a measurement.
{"film": "amorphous In–Ga–Zn oxide (In:Ga:Zn = 10:1:1)", "defect": "one F in place of an O", "series": "F atoms in place of O in amorphous In–Ga–Zn oxide (In:Ga:Zn = 10:1:1), from site to site", "method": "Plane-wave PAW DFT in our DFT code, at the one k-point (¼, ¼, ¼) and at the film's own fixed lattice. r²SCAN found the structures, with the middle of a smooth cutoff at 330 eV in the searches and then at 540 eV. HSE06, DD-PBE0 and HISS are single points at those structures, at 510 eV. DD-PBE0 has 1/ε∞ = 0.25 of exact exchange, by the film's calculated ε∞, and HISS is a double range-separated hybrid. An even number of electrons was relaxed without spin, and then tested for a lower magnetic state in r²SCAN, but not in the hybrids. \"HSE06, relaxed\" is no single point, but has each structure converged again in HSE06. At each charge DFT relaxed starting structures about the site. Where a first round of those gave a form of the wanted sort, with an even number of electrons, a learned potential proposed more. The lowest form of that sort was taken, which needn't be the lowest in the cell. Where hops were searched, it then settled, step by step, into any lower minimum that it reaches with its charge kept, either over less than 0.2 eV or, if that minimum is no hop away, by a way no higher than its lowest hop. The film wasn't annealed about it. At +1 it's the ion F⁻ at the chosen O's site, or within 2.5 Å of it. At −1, r²SCAN searched for a form that traps two further electrons on metals, of which one lies within 4.2 Å of that site or of the ion. Where there is none, or the level (+1/−1) lies over the conduction edge, it's a shallow donor as far as this search shows, and any such trap is at most metastable. Its starts had the ion at or beside its site, so that form and level are for an ion that has had no time to diffuse away. Parting into a neutral vacancy and a distant ion is often lower, and is estimated apart, where both were calculated. That adds the vacancy's formation energy to that of the added ion that is its cell's lowest in r²SCAN, with no interaction or barrier. Charge 0 wasn't searched, since all three traps of one electron that we tested gave it to the band in a larger cell. A formation energy has the Fermi level at the same method's conduction edge, counts F from ½F₂ and O from ½O₂ at rest, and has Kumagai and Oba's correction for a charge's images. A level (q/q′) is the Fermi level at which those charges' lowest forms tie. Unless they say otherwise, levels are counted from the same method's conduction edge in the perfect cell, with its atoms at rest, so a positive one is in the band. The valence edge is that cell's highest filled level, and a level under it means that the holes would rather be in the band. Two charges' forms may lie at different places, and what is calculated from both then includes the energy of that move. The edges are from a 2×2×2 mesh through Γ. Electrons that spread over more than a quarter of the atoms are the band's, and give no value. Atoms' charges and spins, lengths and harmonic wavenumbers are r²SCAN's, the last with all but the defect's own atoms held. A free energy adds the ideal gases, those atoms' modes and an O₂'s spin states, less the chosen O's three modes for each O of the film that those atoms include or replace, and no other change in the film's vibrations or edges. To see whether the glass itself had relaxed, each of r²SCAN's forms was undone and relaxed, which can miss a gain. A form one hop away wasn't, and may include one. It's the end of a hop that was recorded, and others may end lower. In, Ga and Zn count as bonded to O, F or N within 2.65, 2.35 and 2.5 Å, and to Cl within 0.35 more. Two anions are bonded within 2.1 Å, or 2.3 with Cl. A metal's count of O leaves out an added O₂. Its bond to O is broken or made if it passes that length by 0.15 Å on both sides. Coordinates are in Å from the middle of the defect's anions, or from the O that has most of a lone hole, as are a form's distances to the chosen site and to other forms. The film's change leaves out any atom that is added or taken out, with its bonds.", "film's_making": "The film is modelled by 7 cubic, periodic and stoichiometric cells of 177 atoms, with no surface and no hydrogen of their own. A learned potential cooled each from a melt, at 30 K/ps from 1,900 to 700 K, at no pressure. Most compositions were cooled more slowly, but those like this one then tend to crystallise. 1 more of this film's cells was dropped for beginning to crystallise. r²SCAN relaxed the cells to zero pressure, though a cube keeps a shear stress of about 1 GPa, and aged them: it put a vacancy (neutral, and +2) or a proton at each O, or a hydride beside each metal atom, relaxed, undid that and relaxed again, and kept any form that was over 0.04 eV lower with no O–O or metal–metal bond. A wider search can still find lower ones. A sputtered or ALD film isn't made so, and its structure may differ.", "known_errors": "At 30 sites of ten such defects in three compositions, r²SCAN's search was repeated with up to twice the starts and other random shakes. Of their 55 forms, 51 kept their energy within 0.05 eV. The other four differed by 0.3 to 0.5 eV (20 to 35% of r²SCAN's mean gap), two each way, so a search can miss a lower form. The two that fell were among the five traps beside F or Cl, so the level (+1/−1) may well be too high, there by 0.15 eV. In cells four times as large, relaxed again in r²SCAN at the lower cutoff and with no new search, 55 formation energies moved by 0.13 eV, and 39 levels by 0.12 (root mean squares; both about 9% of that gap). Those of charged added O, of two holes and of two trapped electrons moved by up to 0.5. At the same structures, 16 r²SCAN levels differed in VASP by 0.04 eV, and 47 formation energies by 0.08 (root mean squares; 3 and 6% of that gap). From each method's conduction edge, 27 two-electron levels of added O, and of N, F or Cl in an O's place, lay on average 0.60 eV higher in r²SCAN than in the RPA with G₀W₀'s edge, and 0.42 higher in HSE06 (20 and 14% of G₀W₀'s gap). DD-PBE0's and HISS's differed from the RPA's by 2 and 4% of it (root mean squares).", "lab_check": "No energy or level of this defect in an amorphous film was compared with a measurement, so those and their trends with composition are unchecked. In crystals, the enthalpies of making ZnF₂ and GaF₃ from their metals' oxides and F₂, with O₂ given off, were compared with measured ones, at 298 K and with r²SCAN's harmonic modes. HSE06's were 2.5% off (0.05 eV for each F; a root mean square), within our bar of 0.2 eV, r²SCAN's and DD-PBE0's 3%, and HISS's 6%. In crystalline In₂O₃ and ZnO, r²SCAN's search found no form that traps further electrons. That agrees with measured films of In₂O₃ and (Mg,Zn)O, in which F is a shallow donor, though most of their F gives no carrier. HSE06's gap of amorphous InGaZnO₄ is 21% under measured ones, and DD-PBE0's and HISS's are 8 to 9% over.", "cell": {"atoms": "In60 Ga6 Zn6 O105", "side_Å": 13.34, "film's_density_g/cm³": 6.57}, "site": "cell 1, site 130 (In3), an O that was chosen at random, apart from its cell's others", "that_O_in_the_perfect_film": {"its_metals_(and_how_many_O_each_has)": "In at 2.09 Å (5 O), In at 2.15 Å (5 O), In at 2.18 Å (6 O)", "Bader_charge_e": -1.28, "electron's_potential_energy_over_the_mean_at_O_eV": 0.04, "atoms_within_3.5_Å_of_it_xyz": "O 0.00 0.00 0.00; In 2.04 -0.12 -0.44; In -0.79 -1.90 0.63; In -0.28 2.16 -0.07; O 1.67 2.01 -0.94; In -1.88 -0.08 -2.14; O -2.50 -1.36 -0.49; O -0.15 -1.01 -2.74; O 2.35 -1.34 1.37; O -1.31 1.99 -2.10; O -0.67 -1.67 2.68; Zn 0.62 -2.56 -1.89; O -2.29 2.24 0.51; Zn 1.19 -0.96 2.93; O 0.58 -3.40 -0.15"}, "cell's_gap_eV": {"r²SCAN": 1.03, "HSE06": 2.08, "DD-PBE0": 2.76, "HISS": 2.98, "HSE06, relaxed": 2.15}, "calculated_static_permittivity_in_the_correction": 14.6, "charges": [{"charge": "+1", "starting_structures": "22", "it_is": "a fluoride ion", "its_anions": [{"atom": "F", "its_metals_(and_how_many_O_each_has)": "In at 2.19 Å (4 O), In at 2.30 Å (5 O), In at 2.35 Å (4 O)", "Bader_charge_e": -0.8}], "from_the_chosen_site_Å": 0.07, "film's_change": {"furthest_move": "In by 0.24 Å", "bonds_broken": "1 In–O"}, "atoms_within_3.5_Å_xyz": "F 0.00 0.00 0.00; In 2.11 -0.12 -0.57; In -0.32 2.27 -0.16; In -0.89 -2.07 0.65; O 1.60 1.93 -1.01; O -2.45 -1.34 -0.52; O -0.13 -0.95 -2.73; O 2.29 -1.31 1.23; In -1.94 -0.10 -2.24; O -0.68 -1.47 2.56; O -2.29 2.10 0.44; O -1.33 1.98 -2.15; Zn 1.19 -0.91 2.84; Zn 0.58 -2.56 -1.94; O 0.52 -3.41 -0.22", "its_own_atoms'_wavenumbers_cm⁻¹": [336, 266, 176], "formation_energy_eV": {"r²SCAN": -1.52, "HSE06": -1.43, "DD-PBE0": -1.13, "HISS": -1.14, "HSE06, relaxed": -1.39}, "of_which_the_images'_correction_in_r²SCAN_eV": 0.09, "to_add_for_a_free_energy_eV": {"against": "1 bar of F₂ and 0.2 bar of O₂", "100 °C": -0.06, "250 °C": -0.09, "400 °C": -0.11}}, {"charge": "−1", "starting_structures": "25, of which 25 shared their charge with a band, or had no bond to hold it", "no_form": "r²SCAN found none here, and the hybrids weren't tried."}], "levels_from_the_conduction_edge_eV": "None was found: in r²SCAN no form kept further electrons at the defect, so there it's probably a shallow donor.", "formation_energy_of_this_site's_bare_vacancy,_before_any_settling_elsewhere,_by_charge_eV": {"+2": {"r²SCAN": 2.94, "HSE06": 2.96, "DD-PBE0": 3.58, "HISS": 3.99, "HSE06, relaxed": 3.03}, "0": {"r²SCAN": 3.56, "HSE06": 3.35, "DD-PBE0": 3.38, "HISS": 3.85, "HSE06, relaxed": 3.34}}, "energy_of_filling_it_from_½F₂,_with_electrons_at_the_conduction_edge_eV": {"from charge 0 to +1": {"r²SCAN": -5.08, "HSE06": -4.77, "DD-PBE0": -4.51, "HISS": -4.99, "HSE06, relaxed": -4.73}, "from charge +2 to +1": {"r²SCAN": -4.45, "HSE06": -4.38, "DD-PBE0": -4.7, "HISS": -5.13, "HSE06, relaxed": -4.42}}, "if_it_parts_into_that_vacancy_and_a_distant_ion": {"added_ions_compared_in_this_cell": 2, "formation_energy_of_the_lowest_at_−1_eV": {"r²SCAN": -3.07, "HSE06": -2.98, "DD-PBE0": -3.29, "HISS": -3.61, "HSE06, relaxed": -3.02}, "its_sum_with_the_neutral_vacancy's_eV": {"r²SCAN": 0.49, "HSE06": 0.37, "DD-PBE0": 0.09, "HISS": 0.24, "HSE06, relaxed": 0.32}, "level_(+1/−1)_with_that_sum,_from_the_conduction_edge_eV": {"r²SCAN": 1.01, "HSE06": 0.9, "DD-PBE0": 0.61, "HISS": 0.69, "HSE06, relaxed": 0.86}, "note": "The bare vacancy is shallow in r²SCAN, so the band may take its electrons."}, "note_on_the_runs": "A run of rough relaxations has up to four, with the time of all and the steps of the longest.", "run_times": ["rough r²SCAN relaxations of a search, in our DFT code, 14 runs (177 atoms): 215 to 1,446 s each on 4 vCPUs (AMD EPYC, Intel Xeon).", "relaxations with a learned potential, and not DFT (177 atoms): 7 s on one shared H100.", "r²SCAN relaxation and single point, in our DFT code (177 atoms): 357 s on 8 vCPUs (AMD EPYC 9755).", "single points in HSE06, DD-PBE0, HISS, with the search for lower states, in our DFT code (177 atoms): 47 s on one H100.", "HSE06 relaxation and single point, in our DFT code (177 atoms): 31 s on one H100.", "r²SCAN force constants by finite differences, in our DFT code, 2 runs (177 atoms): 342 to 514 s each on 8 vCPUs (AMD EPYC, AMD EPYC 9755).", "the molecule F₂ in each method, with its modes, in our DFT code (2 atoms): 194 s on 8 vCPUs (AMD EPYC 9755).", "the molecule O₂ in each method, in our DFT code (2 atoms): 82 s on one H200.", "rough r²SCAN relaxations of a search, in our DFT code (177 atoms): 66 s on 8 vCPUs (AMD EPYC).", "r²SCAN relaxation and single point, in our DFT code (177 atoms): 14 s on one H200.", "single points in HSE06, DD-PBE0, HISS, with the search for lower states, in our DFT code (177 atoms): 46 s on one H200.", "HSE06 relaxation and single point, in our DFT code (177 atoms): 21 s on one H200.", "single points in r²SCAN, HSE06, DD-PBE0, HISS, with the search for lower states, in our DFT code (177 atoms): 138 s on one H200.", "single points in HSE06, with the search for lower states, in our DFT code (177 atoms): 45 s on one H200."]}